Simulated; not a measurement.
{"title": "The resistivity that dilute Ni adds to RuAl", "method": "Plane-wave PAW DFT in our DFT code, at 570 eV with a Fermi–Dirac smearing of 0.1 eV. In a small cell of 64 sites, r²SCAN relaxed each defect from one or more shaken starts with no symmetry, and the lowest end was searched for lower electronic and magnetic states in each functional but LAK, which is run without spin, and only where r²SCAN finds no moment. A moment that gains under 0.01 eV is dropped. That form, and up to two within 0.2 eV of it, were then relaxed with their symmetry held in a large cell of 216 sites at the crystal's own lattice, which chose between them. The resistivity is that of a lone defect in the infinite metal, to all orders in the large cell's self-consistent potential (on 4×4×4 k-points), and is averaged over its equivalent sites and orientations. One at.% is one defect for each 100 of the crystal's atoms. PBEsol, RPBE and LAK take the same structure, scaled to their own volume of the crystal. It's the cold, dilute limit, with no phonons, clusters or Kondo effect, and with no spin–orbit coupling unless that is named.", "our tests": "In our r²SCAN tests on about ten symmetric defects in six good metals, a denser mesh or a smearing of 0.04 eV changed the resistivity by at most 2%, and a cell of half the size by at most 4% (or 5% for one very weak scatterer). On 28 impurities' places, about twice as many fresh starts of the same kinds found nothing lower by more than about 0.01 eV, but other kinds of start often did. The functionals' spread is no bound on the error. Where H, B, C, N, O, F, P, S, Cl or Ar stands for a host atom, it was also searched from farther off that site. That found a lower form or pair at about one site in five, as their records say. Other guests had that search only in a few roomy hosts. About 600 of the searched sites also had a wider search in VASP, which led to a still lower form or pair at about 4% of them, so some of the rest probably have one too.", "lab check": "This method passed its lab check on elemental metals. The main method differed from the measured residual resistivities of 67 solutes and vacancies, in 12 elemental metals, by 30% on average, where our limit for passing is 35%. The 6 vacancies were off by a factor of 1.6 on average (5 too high), and the 12 solutes in cobalt by a factor of 1.6 on average (11 too low). The worst was a magnetic solute, too low by a factor of 4.9 in r²SCAN, but within a quarter in three other functionals. The main method differed from 6 less certain values, among them Ru's only two, by a factor of 2.3 on average. We found no measurement for Rh, Ir or a compound.", "host": {"formula": "RuAl", "structure": "CsCl type", "space group": "Pm-3m (221)", "a, b and c in r²SCAN, Å": [2.984, 2.984, 2.984]}, "defects": [{"defect": "Ni on the Ru site", "the added resistivity in the dilute limit, in µΩ·cm per at.%, as a mean over directions": {"r²SCAN": 1.92, "PBEsol": 1.99, "RPBE": 2.03, "LAK": 1.84}, "the methods' range, as % of their mean": 10, "that resistivity from the small cell, in r²SCAN": {"relaxed": 1.9, "with the host's atoms left on their sites": 2.02}, "the relaxed defect, in r²SCAN": {"nearest atoms' distances from it, Å (and those of their sites in the perfect crystal)": ["8 Al at 2.59 (2.58)", "6 Ru at 2.95 (2.98)"], "largest move of a host atom, Å": 0.03, "swelling of the crystal at a fixed number of sites, Å³, from the stress": -2.8, "Bader charge, e": -1.05, "host atoms' median Bader charges, e": {"Ru": -2.11, "Al": 2.12}}, "search": {"starts": 1}}, {"defect": "Ni on the Al site", "the added resistivity in the dilute limit, in µΩ·cm per at.%, as a mean over directions": {"r²SCAN": 6.95, "PBEsol": 7.0, "RPBE": 7.13, "LAK": 6.96}, "the methods' range, as % of their mean": 3, "that resistivity from the small cell, in r²SCAN": {"relaxed": 6.96, "with the host's atoms left on their sites": 7.11}, "the relaxed defect, in r²SCAN": {"nearest atoms' distances from it, Å (and those of their sites in the perfect crystal)": ["8 Ru at 2.55 (2.58)", "6 Al at 2.99 (2.98)"], "largest move of a host atom, Å": 0.04, "swelling of the crystal at a fixed number of sites, Å³, from the stress": -2.5, "Bader charge, e": 0.06, "host atoms' median Bader charges, e": {"Ru": -2.11, "Al": 2.12}}, "search": {"starts": 1}}], "where it sits": {"about": "Each place's energy over the lowest one's, in eV, with any host atom that it replaces returned to the crystal. Vibrations are left out, and this doesn't say how much dissolves. The energies depend on the host's chemical potentials, and are given at the two outer bounds, where one of its own point defects costs nothing. A compound that forms a second phase first can stop an eV or more short of either. A functional is left out if those defects lack it, or if in it they would form by themselves. A place that is lowest at both bounds is lowest at any composition, and otherwise these don't settle it.", "at the bound that is rich in Ru": {"on the Ru site": {"r²SCAN": 0.0, "PBEsol": 0.03, "RPBE": 0.0}, "on the Al site": {"r²SCAN": 0.28, "PBEsol": 0.0, "RPBE": 0.07}}, "at the bound that is rich in Al": {"on the Ru site": {"r²SCAN": 0.0, "PBEsol": 0.0, "RPBE": 0.0}, "on the Al site": {"r²SCAN": 2.18, "PBEsol": 2.25, "RPBE": 2.15}}, "halfway between those": {"on the Ru site": {"r²SCAN": 0.0, "PBEsol": 0.0, "RPBE": 0.0}, "on the Al site": {"r²SCAN": 1.23, "PBEsol": 1.11, "RPBE": 1.11}}}, "series": ["The resistivity of Ni in place of an atom in conductors for wiring", "The resistivity of foreign atoms on the Ru site of RuAl", "The resistivity of foreign atoms on the Al site of RuAl"], "structures, in r²SCAN": {"crystal": {"primitive vectors, Å": [[2.9836, 0.0, 0.0], [0.0, 2.9836, 0.0], [0.0, 0.0, 2.9836]], "atoms, Å": ["Ru 0 0 0", "Al 1.4918 1.4918 1.4918"], "supercell, in primitive vectors": [[3, 3, 3], [-3, 3, -3], [-3, -3, 3]]}, "Ni on the Ru site": {"place in the crystal, Å": [0.0, 0.0, 0.0], "nearest atoms, from there": ["Ni 0 0 0", "Al 1.494 -1.494 -1.494", "Al -1.494 1.494 1.494", "Al 1.494 1.494 1.494", "Al 1.494 1.494 -1.494", "Al 1.494 -1.494 1.494", "Al -1.494 -1.494 -1.494", "Al -1.494 -1.494 1.494", "Al -1.494 1.494 -1.494", "Ru 2.949 0 0", "Ru -2.949 0 0", "Ru 0 0 2.949", "Ru 0 0 -2.949", "Ru 0 2.949 0", "Ru 0 -2.949 0", "Ru 0 2.98 -2.98", "Ru 0 -2.98 2.98", "Ru 0 -2.98 -2.98", "Ru 2.98 2.98 0", "Ru 2.98 -2.98 0", "Ru 2.98 0 2.98", "Ru 2.98 0 -2.98", "Ru -2.98 0 2.98", "Ru -2.98 2.98 0", "Ru 0 2.98 2.98", "Ru -2.98 -2.98 0", "Ru -2.98 0 -2.98"]}, "Ni on the Al site": {"place in the crystal, Å": [1.492, 1.492, 1.492], "nearest atoms, from there": ["Ni 0 0 0", "Ru 1.47 -1.47 -1.47", "Ru 1.47 1.47 -1.47", "Ru 1.47 -1.47 1.47", "Ru -1.47 -1.47 -1.47", "Ru -1.47 -1.47 1.47", "Ru -1.47 1.47 -1.47", "Ru -1.47 1.47 1.47", "Ru 1.47 1.47 1.47", "Al 2.987 0 0", "Al -2.987 0 0", "Al 0 0 2.987", "Al 0 0 -2.987", "Al 0 2.987 0", "Al 0 -2.987 0", "Al 0 2.979 -2.979", "Al 0 -2.979 2.979", "Al 0 -2.979 -2.979", "Al 2.979 2.979 0", "Al 2.979 -2.979 0", "Al 2.979 0 2.979", "Al 2.979 0 -2.979", "Al -2.979 0 2.979", "Al -2.979 2.979 0", "Al 0 2.979 2.979", "Al -2.979 -2.979 0", "Al -2.979 0 -2.979"]}}, "run_times": ["r²SCAN relaxation of the perfect crystal in our DFT code (2 atoms): 7 s on 8 vCPUs (AMD EPYC).", "r²SCAN relaxations from several starts, without symmetry, in our DFT code, 2 runs (64 atoms): 394 to 483 s each on 16 vCPUs (AMD EPYC).", "r²SCAN search for lower electronic states in our DFT code, 2 runs (64 atoms): 213 to 286 s each on 16 vCPUs (AMD EPYC).", "PBEsol stresses of the perfect crystal, for its volume, in our DFT code (2 atoms): 9 s on 8 vCPUs (AMD EPYC).", "PBEsol search for lower electronic states in our DFT code, 2 runs (64 atoms): 99 to 111 s each on 16 vCPUs (AMD EPYC, Intel Xeon).", "RPBE stresses of the perfect crystal, for its volume, in our DFT code (2 atoms): 11 s on 8 vCPUs (AMD EPYC).", "RPBE search for lower electronic states in our DFT code, 2 runs (64 atoms): 97 to 100 s each on 16 vCPUs (AMD EPYC).", "r²SCAN relaxation in our DFT code, 2 runs (216 atoms): 65 to 86 s each on 16 vCPUs (AMD EPYC).", "r²SCAN residual resistivity in our DFT code, 6 runs (64 to 216 atoms): 29 to 289 s each on 16 vCPUs (AMD EPYC).", "PBEsol residual resistivity in our DFT code, 2 runs (216 atoms): 147 to 164 s each on 16 vCPUs (AMD EPYC).", "RPBE residual resistivity in our DFT code, 2 runs (216 atoms): 158 to 203 s each on 16 vCPUs (AMD EPYC).", "LAK stresses of the perfect crystal, for its volume, in our DFT code (2 atoms): 10 s on 8 vCPUs (AMD EPYC).", "LAK residual resistivity in our DFT code, 2 runs (216 atoms): 180 to 315 s each on 16 vCPUs (AMD EPYC).", "r²SCAN single point on the perfect supercell in our DFT code, 2 runs (64 to 216 atoms): 7 to 30 s each on 16 vCPUs (AMD EPYC).", "PBEsol single point on the perfect supercell in our DFT code (216 atoms): 22 s on 16 vCPUs (AMD EPYC).", "RPBE single point on the perfect supercell in our DFT code (216 atoms): 27 s on 16 vCPUs (AMD EPYC).", "r²SCAN stresses of the perfect crystal, for its volume, in our DFT code (2 atoms): 10 s on 8 vCPUs (AMD EPYC)."]}